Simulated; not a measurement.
{"formula": "BaAg2SiSe3S", "space_group": "Cm", "property": "piezoelectric response", "method": {"name": "r²SCAN+rVV10, from the Berry phases and stresses of strained cells, the Born charges and the vibrations at Γ, at 0 K, with the response to a field in r²SCAN", "program": "dft", "known_error": "In our tests of r²SCAN on three crystals like wurtzite, d₃₃ was 2 to 20% from the measured one, and a soft crystal's coefficients, or those whose electrons' and atoms' parts largely cancel, can be much further off."}, "notes": ["The remaining notes are on the crystal's structure and ground state.", "r²SCAN+rVV10 puts Cu's and Ag's filled d levels too high, so such a compound's gap is typically 0.6 to 1.1 eV too narrow, and can close."], "values": {"largest_longitudinal_e_C_per_m2": null, "largest_longitudinal_d_pC_per_N": null, "largest_shear_d_pC_per_N": null, "size_of_hydrostatic_d_pC_per_N": null, "largest_longitudinal_g_mV_m_per_N": null, "largest_thickness_coupling_k2_percent": null, "largest_shear_thickness_coupling_k2_percent": null, "largest_clamped_film_e31f_C_per_m2": null, "largest_harvesting_figure_GPa": null, "e_C_per_m2": null, "d_pC_per_N": null}, "structure": {"cell": {"a": 8.171, "b": 9.932, "c": 6.347, "beta": 129.27}, "sites": [["Ag", "4b", 0, 0.2435, 0], ["Ba", "2a", 0.4861, 0, 0.4889], ["Si", "2a", -0.0059, 0, 0.513], ["Se", "2a", 0.6525, 0, 0.1233], ["Se", "4b", 0.1473, 0.1893, 0.5059], ["S", "2a", 0.0221, 0, 0.8692]], "relaxed_in": "r²SCAN+rVV10", "starting_structure": "a calculated one from the Open Quantum Materials Database"}, "ground_state": {"method": "r²SCAN+rVV10", "program": "dft", "energy_above_hull_meV_per_atom": 11, "magnetic_order": "none"}, "notes_on_the_results": {"notes": ["No reliable coefficients were found. The lowest vibration at Γ has a frequency of 13i cm⁻¹, which is within its error of zero, so the calculation can't tell whether the crystal would distort. That vibration's kinetic energy is 99% Ag."]}, "run_times": {"this_property": ["r²SCAN+rVV10 finite-difference Γ-point phonons with their ground state (8 atoms, 5×5×5 k-mesh): 3.0 min on 16 vCPUs (Intel Xeon).", "r²SCAN DFPT permittivity and Born charges with their ground state (8 atoms, 5×5×5 k-mesh, further k-points of its own for the field's response): 36 s on 16 vCPUs (AMD EPYC).", "Together these used 58 vCPU-minutes."]}}